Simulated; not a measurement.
{"series": "The ions of Rh(OH)ₙ, in the gas", "what_changes": "the number of OH ligands, n", "about": "These values are gathered from the members' own records, and the series may have further members that aren't given here. A pair of members is compared in the methods that have both. The methods disagree on it if two put it in opposite orders, each by more than any stated margin, and it's otherwise too close to tell if one is within that margin. Signs are counted likewise. A percentage is null where the mean size is within the margin. Agreement between methods doesn't show that they're right.", "quantities": [{"quantity": "the vertical ionisation energy, in eV", "methods_and_checks": ["Single points in PySCF, in a triple-zeta basis with diffuse functions (quadruple zeta for CCSD(T)), on ωB97X-D3(BJ) structures, with a shared spin–orbit shift and, unless the value is vertical, zero-point energy. A member may never have been made. The check that follows covers only the members that are marked as within it. On 24 measured vertical ionisation energies of transition metals' compounds (d⁰ and d¹⁰ halides and oxides, metallocenes and two carbonyls), ωB97M-V is off by a mean of 0.22 eV (2.3%), which passes the limit of 5% that was set beforehand, as do its trends."], "members": [{"member": "Rh(OH)", "ωB97M-V": 8.46, "PBE0-D3(BJ)": 8.31, "r²SCAN-D4": 8.24, "B2GP-PLYP-D3(BJ)": 8.51, "CCSD(T)": 8.41}, {"member": "Rh(OH)2", "ωB97M-V": 9.39, "PBE0-D3(BJ)": 9.27, "r²SCAN-D4": 9.0, "B2GP-PLYP-D3(BJ)": 9.34, "CCSD(T)": 9.39}, {"member": "Rh(OH)3", "ωB97M-V": 9.43, "PBE0-D3(BJ)": 9.22, "r²SCAN-D4": 8.95, "B2GP-PLYP-D3(BJ)": 9.19, "CCSD(T)": 9.33}], "agreement": {"margin": 0.05, "all methods": {"on_each_member's_sign": {"agree": 3, "disagree": 0}, "on_each_pair's_order": {"agree": 2, "disagree": 0, "too_close_to_tell": 1}}, "PBE0-D3(BJ) against ωB97M-V": {"on_each_member's_sign": {"agree": 3, "disagree": 0}, "on_each_pair's_order": {"agree": 2, "disagree": 0, "too_close_to_tell": 1}, "mean_difference": -0.16, "mean_absolute_difference_as_percent_of_the_mean_size": 1.8, "mean_absolute_difference_in_changes_between_members_as_percent_of_their_mean_size": 9.3}, "r²SCAN-D4 against ωB97M-V": {"on_each_member's_sign": {"agree": 3, "disagree": 0}, "on_each_pair's_order": {"agree": 2, "disagree": 0, "too_close_to_tell": 1}, "mean_difference": -0.363, "mean_absolute_difference_as_percent_of_the_mean_size": 4.0, "mean_absolute_difference_in_changes_between_members_as_percent_of_their_mean_size": 26.8}, "B2GP-PLYP-D3(BJ) against ωB97M-V": {"on_each_member's_sign": {"agree": 3, "disagree": 0}, "on_each_pair's_order": {"agree": 2, "disagree": 0, "too_close_to_tell": 1}, "mean_difference": -0.08, "mean_absolute_difference_as_percent_of_the_mean_size": 1.2, "mean_absolute_difference_in_changes_between_members_as_percent_of_their_mean_size": 29.9}, "CCSD(T) against ωB97M-V": {"on_each_member's_sign": {"agree": 3, "disagree": 0}, "on_each_pair's_order": {"agree": 2, "disagree": 0, "too_close_to_tell": 1}, "mean_difference": -0.05, "mean_absolute_difference_as_percent_of_the_mean_size": 0.5, "mean_absolute_difference_in_changes_between_members_as_percent_of_their_mean_size": 10.3}}}, {"quantity": "the adiabatic ionisation energy, in eV", "methods_and_checks": ["Single points in PySCF, in a triple-zeta basis with diffuse functions (quadruple zeta for CCSD(T)), on ωB97X-D3(BJ) structures, with a shared spin–orbit shift and, unless the value is vertical, zero-point energy. A member may never have been made. Each ion has the lowest form that any start reached. Other isomers weren't searched for, and may lie lower. The check that follows covers only the members that are marked as within it. On 23 measured adiabatic ionisation energies of transition metals' compounds (small oxides, carbonyls, Cp compounds and three monofluorides), ωB97M-V is off by a mean of 0.22 eV (2.9%), which passes the limit of 5% that was set beforehand, as do its trends."], "members": [{"member": "Rh(OH)", "note": "The doublet of Rh(OH)⁺ lies too close to its quartet to be sure of its spin.", "ωB97M-V": 8.42, "PBE0-D3(BJ)": 8.28, "r²SCAN-D4": 8.22, "B2GP-PLYP-D3(BJ)": 8.39, "CCSD(T)": 8.37}, {"member": "Rh(OH)2", "note": "The triplet of Rh(OH)2⁺ lies too close to its singlet to be sure of its spin.", "ωB97M-V": 9.16, "PBE0-D3(BJ)": 9.16, "r²SCAN-D4": 8.92, "B2GP-PLYP-D3(BJ)": 9.01, "CCSD(T)": 9.01}, {"member": "Rh(OH)3", "ωB97M-V": 9.21, "PBE0-D3(BJ)": 9.0, "r²SCAN-D4": 8.77, "B2GP-PLYP-D3(BJ)": 9.01, "CCSD(T)": 9.17}], "agreement": {"margin": 0.05, "all methods": {"on_each_member's_sign": {"agree": 3, "disagree": 0}, "on_each_pair's_order": {"agree": 2, "disagree": 1}}, "PBE0-D3(BJ) against ωB97M-V": {"on_each_member's_sign": {"agree": 3, "disagree": 0}, "on_each_pair's_order": {"agree": 2, "disagree": 0, "too_close_to_tell": 1}, "mean_difference": -0.117, "mean_absolute_difference_as_percent_of_the_mean_size": 1.3, "mean_absolute_difference_in_changes_between_members_as_percent_of_their_mean_size": 26.6}, "r²SCAN-D4 against ωB97M-V": {"on_each_member's_sign": {"agree": 3, "disagree": 0}, "on_each_pair's_order": {"agree": 2, "disagree": 0, "too_close_to_tell": 1}, "mean_difference": -0.293, "mean_absolute_difference_as_percent_of_the_mean_size": 3.3, "mean_absolute_difference_in_changes_between_members_as_percent_of_their_mean_size": 30.4}, "B2GP-PLYP-D3(BJ) against ωB97M-V": {"on_each_member's_sign": {"agree": 3, "disagree": 0}, "on_each_pair's_order": {"agree": 2, "disagree": 0, "too_close_to_tell": 1}, "mean_difference": -0.127, "mean_absolute_difference_as_percent_of_the_mean_size": 1.4, "mean_absolute_difference_in_changes_between_members_as_percent_of_their_mean_size": 21.5}, "CCSD(T) against ωB97M-V": {"on_each_member's_sign": {"agree": 3, "disagree": 0}, "on_each_pair's_order": {"agree": 2, "disagree": 0, "too_close_to_tell": 1}, "mean_difference": -0.08, "mean_absolute_difference_as_percent_of_the_mean_size": 0.9, "mean_absolute_difference_in_changes_between_members_as_percent_of_their_mean_size": 13.9}}}, {"quantity": "the adiabatic electron affinity, in eV", "methods_and_checks": ["Single points in PySCF, in a triple-zeta basis with diffuse functions (quadruple zeta for CCSD(T)), on ωB97X-D3(BJ) structures, with a shared spin–orbit shift and, unless the value is vertical, zero-point energy. A member may never have been made. Each ion has the lowest form that any start reached. Other isomers weren't searched for, and may lie lower. The check that follows covers only the members that are marked as within it. On 36 measured adiabatic electron affinities of transition metals' compounds (mostly oxides and carbonyls, with only two halides), ωB97M-V is off by a mean of 0.20 eV (9.8%), which passes the limit of 12% that was set beforehand, as do its trends."], "members": [{"member": "Rh(OH)", "note": "The methods disagree on the spin of Rh(OH)⁻: the quartet is lower in B2GP-PLYP-D3(BJ), by up to 0.02 eV. The relaxed Rh(OH)⁻ is taken as the doublet in every method. In ωB97M-V, Rh(OH)⁻ is a mixture of spins (⟨S²⟩ is 1.22, against 0.75 for a pure doublet), and no energy is corrected for that.", "ωB97M-V": 0.93, "PBE0-D3(BJ)": 0.99, "r²SCAN-D4": 1.13, "B2GP-PLYP-D3(BJ)": 0.96, "CCSD(T)": 1.12}, {"member": "Rh(OH)2", "ωB97M-V": 1.94, "PBE0-D3(BJ)": 1.83, "r²SCAN-D4": 1.95, "B2GP-PLYP-D3(BJ)": 2.06, "CCSD(T)": 2.12}, {"member": "Rh(OH)3", "ωB97M-V": 2.24, "PBE0-D3(BJ)": 1.97, "r²SCAN-D4": 1.8, "B2GP-PLYP-D3(BJ)": 1.9, "CCSD(T)": 2.02}], "agreement": {"margin": 0.05, "all methods": {"on_each_member's_sign": {"agree": 3, "disagree": 0}, "on_each_pair's_order": {"agree": 2, "disagree": 1}}, "PBE0-D3(BJ) against ωB97M-V": {"on_each_member's_sign": {"agree": 3, "disagree": 0}, "on_each_pair's_order": {"agree": 3, "disagree": 0}, "mean_difference": -0.107, "mean_absolute_difference_as_percent_of_the_mean_size": 8.6, "mean_absolute_difference_in_changes_between_members_as_percent_of_their_mean_size": 25.2}, "r²SCAN-D4 against ωB97M-V": {"on_each_member's_sign": {"agree": 3, "disagree": 0}, "on_each_pair's_order": {"agree": 2, "disagree": 1}, "mean_difference": -0.0767, "mean_absolute_difference_as_percent_of_the_mean_size": 12.7, "mean_absolute_difference_in_changes_between_members_as_percent_of_their_mean_size": 48.9}, "B2GP-PLYP-D3(BJ) against ωB97M-V": {"on_each_member's_sign": {"agree": 3, "disagree": 0}, "on_each_pair's_order": {"agree": 2, "disagree": 1}, "mean_difference": -0.0633, "mean_absolute_difference_as_percent_of_the_mean_size": 9.6, "mean_absolute_difference_in_changes_between_members_as_percent_of_their_mean_size": 35.1}, "CCSD(T) against ωB97M-V": {"on_each_member's_sign": {"agree": 3, "disagree": 0}, "on_each_pair's_order": {"agree": 2, "disagree": 1}, "mean_difference": 0.05, "mean_absolute_difference_as_percent_of_the_mean_size": 11.5, "mean_absolute_difference_in_changes_between_members_as_percent_of_their_mean_size": 31.3}}}, {"quantity": "the peak of the total cross section for ionisation by electrons, in Å²", "methods_and_checks": ["The binary-encounter-Bethe (BEB) model, on PySCF's Hartree–Fock orbitals with its threshold moved to DFT's ionisation energy, or on G₀W₀'s levels from ωB97X-D3(BJ). Both have core potentials beyond Ne. On 1 measured peak cross section of a transition metal's compound, BEB on Hartree–Fock's levels is off by 0.30 Å² (2.0%), but that is too few to judge."], "members": [{"member": "Rh(OH)", "BEB on Hartree–Fock's levels": 7.98, "BEB on G₀W₀'s levels": 9.91}, {"member": "Rh(OH)2", "BEB on Hartree–Fock's levels": 8.38, "BEB on G₀W₀'s levels": 10.5}, {"member": "Rh(OH)3", "BEB on Hartree–Fock's levels": 9.86, "BEB on G₀W₀'s levels": 12.3}], "agreement": {"BEB on G₀W₀'s levels against BEB on Hartree–Fock's levels": {"on_each_member's_sign": {"agree": 3, "disagree": 0}, "on_each_pair's_order": {"agree": 3, "disagree": 0}, "mean_difference": 2.16, "mean_absolute_difference_as_percent_of_the_mean_size": 24.8, "mean_absolute_difference_in_changes_between_members_as_percent_of_their_mean_size": 27.1}}}, {"quantity": "the mean static electronic polarisability, in Å³", "methods_and_checks": ["ωB97M-V without its VV10 term, in PySCF, with all electrons in x2c-TZVPPall and diffuse functions. The polarisability is the electronic part alone, from the dipole in small static fields. The check that follows covers only the members that are marked as within it. On 16 measured polarisabilities (of hydrides, halides, three metallocenes and OsO4), ωB97M-V is off by a mean of 0.31 Å³ (3.6%), which passes the limit of 6% that was set beforehand, as do its trends."], "members": [{"member": "Rh(OH)", "ωB97M-V": 5.57}, {"member": "Rh(OH)2", "ωB97M-V": 6.76}, {"member": "Rh(OH)3", "ωB97M-V": 7.78}]}]}